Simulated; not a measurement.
{"formula": "C2H8Fe2N8O7S4", "space_group": "P-1", "property": "Bader charges", "method": {"name": "r²SCAN+rVV10, with Bader's analysis of the density", "program": "our DFT code", "known_error": "In our tests on over 100 crystals, our DFT code's and VASP's mean charges of an element differed by 0.01 e in the median, and by about 0.3 e at most, in perchlorates, where our DFT code's match a calculation with all the electrons."}, "notes": ["Sites are numbered by element in the order of the structure's list, and are given only where an element's atoms differ by 0.05 e or more.", "A Bader charge is not an oxidation state: in a salt it's usually smaller, and in an alloy it also counts how the atoms share the space.", "Our own script averages the atoms' charges, and gives any maximum of the density on a bond between two like atoms of a non-metal or metalloid to those atoms.", "The remaining notes are on the crystal's structure and ground state.", "Without a U, the gap in r²SCAN+rVV10 of a compound with moments on an open d shell can be several times too narrow.", "r²SCAN+rVV10 can choose the wrong magnetic order, or give one to a crystal that really has none."], "structure": {"cell": {"a": 6.226, "b": 10.239, "c": 12.039, "alpha": 87.33, "beta": 87.84, "gamma": 88.35}, "sites": [["Fe", "2i", 0.0998, 0.0052, 0.3969], ["Fe", "2i", 0.2407, 0.233, 0.98], ["C", "2i", 0.2797, 0.3514, 0.7239], ["C", "2i", 0.4132, 0.3758, 0.175], ["O", "2i", 0.0923, 0.6542, 0.6546], ["O", "2i", 0.0828, 0.9108, 0.8041], ["O", "2i", 0.1622, 0.8767, 0.046], ["O", "2i", 0.1916, 0.6021, 0.4634], ["O", "2i", 0.3806, 0.7707, 0.5545], ["O", "2i", 0.4602, 0.0581, 0.1268], ["O", "2i", 0.4578, 0.0417, 0.6372], ["N", "2i", 0.0073, 0.8149, 0.0453], ["N", "2i", 0.0277, 0.9482, 0.717], ["N", "2i", 0.0682, 0.3629, 0.7385], ["N", "2i", 0.3484, 0.3315, 0.2748], ["N", "2i", 0.3618, 0.9743, 0.3851], ["N", "2i", 0.3704, 0.3988, 0.6297], ["N", "2i", 0.3839, 0.1301, 0.0613], ["N", "2i", 0.3797, 0.6173, 0.8526], ["H", "2i", -0.0033, 0.3294, 0.8102], ["H", "2i", 0.0245, 0.6021, 0.3244], ["H", "2i", 0.1882, 0.3297, 0.2947], ["H", "2i", 0.2795, 0.4412, 0.5691], ["H", "2i", 0.2662, 0.6371, 0.795], ["H", "2i", 0.3354, 0.5734, 0.9269], ["H", "2i", 0.4543, 0.2978, 0.3331], ["H", "2i", 0.4703, 0.6151, 0.3875], ["S", "2i", 0.0636, 0.1648, 0.5163], ["S", "2i", 0.1797, 0.7035, 0.5465], ["S", "2i", 0.2173, 0.4213, 0.0786], ["S", "2i", 0.4456, 0.2775, 0.8217]], "relaxed_in": "r²SCAN+rVV10", "starting_structure": "a measured one from the Crystallography Open Database"}, "values": {"mean_charges_e": {"Fe": 1.1, "C": 1.11, "O": -0.83, "N": -0.63, "H": 0.49, "S": 0.61}, "charges_of_unlike_sites_e": {"Fe1": 1.05, "Fe2": 1.14, "C1": 1.07, "C2": 1.15, "O1": -1.39, "O2": -0.42, "O3": -0.42, "O4": -1.39, "O5": -1.37, "O6": -0.4, "O7": -0.41, "N1": 0.0, "N2": 0.07, "N3": -1.3, "N4": -1.34, "N5": 0.11, "N6": -1.31, "N7": 0.07, "N8": -1.31, "H1": 0.46, "H2": 0.5, "H3": 0.52, "H4": 0.48, "H5": 0.49, "H6": 0.48, "H7": 0.51, "H8": 0.5, "S1": -0.41, "S2": 3.29, "S3": -0.27, "S4": -0.16}, "mean_basin_volumes_Å3": {"Fe": 11.6, "C": 6.2, "O": 16.5, "N": 14.8, "H": 2.9, "S": 22.2}}, "ground_state": {"method": "r²SCAN+rVV10", "program": "our DFT code", "energy_above_hull_meV_per_atom": 337, "magnetic_order": "antiferromagnetic"}, "run_times": {"this_property": ["Our DFT code, r²SCAN+rVV10 single point with Bader charges (62 atoms, 60 k-points, spin-polarised): 8.7 min on 16 vCPUs (Intel Xeon)."]}}